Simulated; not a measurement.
{"material": "amorphous Si₂₇As₁₉Te₃₁Se₂₃", "family": "infrared chalcogenide glasses", "design": {"base": "Te", "second": "Se", "second_percent": 23, "third": "As", "third_percent": 19, "fourth": "Si", "fourth_percent": 27}, "nominal_atomic_percent": {"As": 19.0, "Se": 23.0, "Si": 27.0, "Te": 31.0}, "method": "One cell of this glass, which learned potentials quenched from the melt and DFT then relaxed. One cell's values scatter about the glass's. The melts were cooled under a load, which was chosen to bring six trial glasses near their measured densities. So fast a quench leaves more disorder than a real glass has, and the composition may really crystallise or unmix. VASP then calculated the cells in r²SCAN+rVV10 at one k-point, without spin. A cell counts as relaxed if no force is over 0.15 eV/Å. A learned potential proposes how the ions follow a strain or a field, and directions in which it slides are pinned. That can leave one cell's modulus a fifth too high. The moduli are Voigt's averages, an upper bound. Neighbours are counted within 0.4 Å of the sum of their covalent radii but not across four-membered rings, and their means are over the atoms. The mean bond length averages each kind of bond's median. The formation energy is from the elements' crystals and molecules, whose runs had their own cutoff and k-meshes, with no correction. The electrons' responses are plain r²SCAN's. The spectrum is of independent electrons on a finer mesh, with the empty bands raised by HSE06's shift. Tauc's line is fitted where α is 100,000 to 400,000 per cm. The index is at 1550 nm, from that spectrum alone. The index leaves out the defects' absorption, below the Tauc gap or under 0.25 eV in r²SCAN. A nearly gapless cell's index can be a fifth from the others'.", "check_against_measurements": {"summary": "Against measurements on chalcogenide films and glasses, this method's mean error, and its root-mean-square error in a change, were: density 3% low and 4% (32 cases, and 1 with no value); Young's modulus 14% low and 20% (32 cases); index 7% high and 11% (18 cases); dielectric constant κ 4% high and 24% (8 cases, and 2 with no value); Tauc gap 22% low and 29% (27 cases). Over amorphous materials of all sorts, they were 1% high and 2% for 50 bond lengths, and 1% high and 13% for 53 coordination numbers. Between like materials the Tauc gap did no better than predicting no change. There were too few cases to judge dielectric constant κ. No formation energy or thermal conductivity was compared.", "properties": {"density": {"bar": "met", "least_change_taken_as_resolved": "10%"}, "Young's modulus": {"bar": "missed, with an error in a change of 20%, against a bar of 13% and 44% for predicting no change", "least_change_taken_as_resolved": "22%"}, "refractive index": {"bar": "missed, with an error in a change of 11%, against a bar of 3.5% and 22% for predicting no change", "least_change_taken_as_resolved": "13%"}, "mean bond length": {"bar": "missed, with an error in a change of 2.7% among films, against a bar of 2% and 22% for predicting no change", "least_change_taken_as_resolved": "4%"}, "mean coordination number": {"bar": "missed, with an error in a change of 13% (15% among films), against a bar of 10% and 69% for predicting no change", "least_change_taken_as_resolved": "17%"}}, "failed": {"Tauc gap, between like materials": "an error in a change of 29%, against a bar of 9% and 24% for predicting no change"}}, "atoms_in_the_cell": {"As": 20, "Se": 24, "Si": 28, "Te": 32}, "density_g_per_cm3": 4.113, "youngs_modulus_gpa": 16.439, "mean_coordination": 2.731, "mean_bond_length_angstrom": 2.449, "formation_energy_ev_per_atom": -0.084, "static_dielectric_constant": 10.124, "refractive_index": 2.822, "tauc_gap_ev": 1.214, "bulk_modulus_gpa": 12.463, "shear_modulus_gpa": 6.42, "electronic_dielectric_constant": 7.487, "hse06_gap_between_levels_at_gamma_ev": 1.135, "failures": [], "structure_from_the_learned_potential": {"cubic_cell_side_angstrom": 14.881, "positions_angstrom": {"As": [[3.462, 12.005, 8.878], [11.806, 10.954, 2.94], [12.213, 14.815, 10.721], [8.697, 2.718, 4.14], [14.624, 14.165, 10.911], [9.099, 11.006, 4.721], [5.711, 13.244, 4.617], [5.456, 8.43, 8.261], [12.557, 10.987, 9.085], [2.142, 3.146, 14.219], [0.22, 6.997, 0.927], [2.372, 1.88, 12.067], [6.088, 9.144, 5.946], [9.371, 5.783, 10.528], [9.263, 0.296, 4.227], [7.321, 4.93, 9.376], [13.06, 7.229, 4.128], [3.855, 8.149, 11.344], [8.493, 5.517, 2.248], [4.433, 10.537, 11.724]], "Se": [[13.055, 1.481, 8.579], [10.74, 5.691, 3.205], [9.259, 6.991, 6.657], [1.469, 7.928, 8.23], [9.641, 0.522, 0.365], [6.762, 13.728, 13.838], [10.045, 9.492, 11.713], [4.901, 4.696, 11.711], [12.797, 10.487, 5.072], [1.839, 2.125, 8.75], [1.148, 5.018, 10.786], [13.779, 10.208, 1.679], [7.33, 1.679, 11.466], [2.649, 11.726, 0.233], [14.662, 4.734, 1.682], [5.923, 3.094, 14.667], [7.873, 6.904, 13.748], [3.885, 1.439, 5.756], [1.035, 13.923, 7.415], [3.116, 11.06, 6.72], [13.641, 2.687, 12.646], [10.654, 9.999, 8.003], [6.302, 5.233, 5.813], [10.273, 4.31, 14.034]], "Si": [[8.343, 2.8, 9.724], [0.229, 0.931, 12.516], [2.429, 13.918, 14.497], [8.167, 5.037, 7.155], [3.347, 12.765, 2.165], [2.171, 2.349, 4.559], [7.909, 11.739, 13.568], [9.551, 6.203, 0.253], [2.808, 0.482, 7.536], [10.767, 0.289, 2.354], [6.734, 3.592, 12.567], [9.279, 3.113, 6.418], [8.114, 13.775, 0.778], [7.359, 7.225, 5.4], [1.118, 5.094, 3.525], [8.588, 5.047, 12.65], [11.384, 13.088, 9.291], [0.45, 4.217, 12.836], [10.916, 3.528, 3.892], [13.122, 8.001, 1.919], [12.213, 9.555, 10.966], [9.685, 11.793, 12.002], [0.035, 7.003, 11.251], [1.65, 8.558, 10.459], [3.326, 8.853, 7.305], [4.174, 4.39, 13.874], [0.134, 0.568, 8.953], [10.922, 11.296, 6.138]], "Te": [[8.935, 11.441, 1.009], [3.896, 7.896, 5.08], [11.584, 13.07, 12.927], [3.429, 14.37, 12.247], [7.017, 0.034, 2.828], [7.616, 12.515, 6.212], [0.027, 14.567, 14.678], [5.218, 11.297, 2.967], [8.227, 1.247, 7.764], [1.705, 13.046, 4.068], [12.799, 7.296, 9.892], [2.575, 7.909, 13.636], [11.765, 3.465, 6.243], [11.58, 13.685, 6.848], [0.768, 7.595, 3.917], [12.287, 2.289, 2.184], [0.502, 3.914, 5.645], [11.097, 8.213, 0.372], [4.299, 6.524, 0.352], [5.85, 10.756, 9.446], [13.849, 6.24, 13.484], [8.924, 12.986, 9.917], [0.875, 10.903, 10.973], [3.896, 0.209, 1.345], [7.657, 7.872, 2.97], [0.575, 0.622, 3.629], [13.886, 10.001, 12.825], [12.556, 13.485, 2.793], [6.3, 9.817, 13.385], [4.842, 14.217, 8.498], [10.716, 3.534, 10.155], [3.359, 4.023, 3.052]]}}, "structure_relaxed_by_dft": {"cubic_cell_side_angstrom": 14.943, "positions_angstrom": {"As": [[3.605, 11.979, 9.094], [11.715, 11.023, 2.986], [12.128, 14.925, 10.676], [8.942, 2.891, 4.07], [14.493, 14.16, 10.851], [9.076, 10.991, 4.82], [5.795, 13.339, 4.607], [5.558, 8.375, 8.327], [12.642, 11.082, 9.186], [2.069, 3.02, 14.19], [0.056, 7.173, 1.354], [2.328, 1.691, 12.065], [6.212, 9.251, 6.05], [9.225, 5.911, 10.411], [9.343, 0.443, 4.295], [7.239, 4.907, 9.254], [11.826, 7.424, 3.949], [3.856, 8.133, 11.645], [8.506, 5.744, 2.121], [4.497, 10.528, 11.926]], "Se": [[13.056, 1.446, 8.369], [11.225, 5.548, 2.578], [9.333, 7.097, 6.859], [1.563, 8.034, 8.43], [9.922, 0.639, 0.466], [7.0, 14.047, 13.839], [9.995, 9.583, 11.688], [4.768, 4.585, 11.673], [12.704, 10.308, 5.042], [1.762, 2.056, 8.816], [1.091, 5.034, 10.781], [13.677, 10.205, 1.734], [7.423, 1.716, 11.355], [2.497, 11.699, 0.382], [14.819, 4.787, 1.751], [5.91, 2.976, 14.558], [7.711, 7.051, 13.561], [3.951, 1.309, 5.942], [1.095, 13.844, 7.573], [3.319, 11.133, 6.901], [13.676, 2.614, 12.558], [10.756, 10.008, 8.112], [6.521, 5.382, 5.518], [10.137, 4.485, 13.935]], "Si": [[8.425, 2.88, 9.634], [0.146, 0.813, 12.481], [2.347, 13.88, 14.63], [8.186, 5.129, 7.091], [3.417, 12.704, 2.237], [2.272, 2.198, 4.679], [7.916, 11.934, 13.592], [9.404, 6.414, 0.031], [2.814, 0.385, 7.703], [10.932, 0.323, 2.494], [6.692, 3.586, 12.474], [9.435, 3.292, 6.38], [8.308, 14.01, 0.744], [7.578, 7.416, 5.417], [1.233, 5.034, 3.602], [8.449, 5.151, 12.536], [11.406, 13.142, 9.277], [0.415, 4.154, 12.815], [11.195, 3.631, 3.893], [12.807, 8.082, 1.922], [12.206, 9.626, 11.024], [9.63, 11.874, 11.943], [14.91, 6.986, 11.377], [1.651, 8.563, 10.716], [3.42, 8.898, 7.421], [4.095, 4.236, 13.845], [0.023, 0.519, 8.917], [10.938, 11.238, 6.2]], "Te": [[9.061, 11.628, 0.905], [3.932, 8.1, 5.094], [11.551, 13.157, 12.842], [3.372, 14.249, 12.37], [7.134, 0.127, 2.828], [7.646, 12.635, 6.236], [14.883, 14.578, 14.714], [5.44, 11.368, 2.957], [8.522, 1.316, 7.675], [1.906, 12.932, 4.24], [12.837, 7.394, 9.928], [2.569, 7.938, 13.941], [11.857, 3.988, 6.267], [11.685, 13.621, 6.797], [0.85, 7.478, 3.963], [12.62, 2.184, 2.414], [0.62, 3.808, 5.707], [11.11, 8.324, 0.005], [4.262, 6.296, 0.378], [5.975, 10.655, 9.645], [13.957, 6.111, 13.574], [8.923, 13.044, 9.835], [0.888, 10.911, 11.282], [3.902, 0.078, 1.368], [8.327, 8.103, 3.072], [0.697, 0.412, 3.8], [13.835, 9.961, 12.954], [12.641, 13.488, 2.931], [6.147, 10.172, 13.915], [4.878, 14.24, 8.725], [10.756, 3.792, 10.039], [3.418, 3.805, 3.08]]}}, "run_times": ["melt and quench on a learned NEP in LAMMPS, and an anneal on PET-MAD-S 1.6, 6 runs (96 to 104 atoms): 1,211 to 1,354 s each on 4 vCPUs (AMD EPYC).", "r²SCAN+rVV10 relaxation in VASP, 6 runs (96 to 104 atoms): 685 to 1,438 s each on 16 vCPUs (AMD EPYC, Intel Xeon).", "r²SCAN response to a field in VASP, 4 runs (96 to 104 atoms): 1,400 to 2,721 s each on 16 vCPUs (AMD EPYC, Intel Xeon).", "r²SCAN+rVV10 force constants in VASP, 4 runs (96 to 104 atoms): 644 to 1,338 s each on 16 vCPUs (AMD EPYC).", "r²SCAN+rVV10 elastic constants in VASP, 6 runs (96 to 104 atoms): 755 to 1,444 s each on 16 vCPUs (AMD EPYC).", "HSE06 levels in VASP, 4 runs (96 to 104 atoms): 176 to 324 s each on 16 vCPUs (AMD EPYC, Intel Xeon).", "r²SCAN optical spectrum in VASP, 4 runs (96 to 104 atoms): 793 to 1,130 s each on 16 vCPUs (AMD EPYC, Intel Xeon)."]}